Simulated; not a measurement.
{"property": "core-level binding energies and their shifts (XPS)", "surface": "bare Cu(111)", "species": "SiH(NMe2)3 (tris(dimethylamino)silane), adsorbed whole. 1 of its H is bonded to 1 Cu of the surface.", "structure_from": "r²SCAN+rVV10 in our DFT code relaxed it, after a search with a learned potential. It's the lowest structure found in which the adsorbate stays whole, and its reactions, which may lead lower, weren't searched for. In that functional it lies at -1.17 eV from the clean slab and the free adsorbate.", "series": ["Core levels after adsorption of the dimethylaminosilanes on bare Cu(111), changing the number of amino groups", "Core levels after adsorption of SiH(NMe2)3 on the close-packed faces of bare metals, changing the metal", "Core levels after adsorption of SiH(NMe2)3 on the metals, nitrides and oxides that meet in selective deposition, changing the surface"], "slab": "The slab was cut from the bulk crystal, with 4 atomic layers. The lowest 2 are held at the bulk's places. Here its cell has 64 Cu, Si, 19 H, 6 C and 3 N in all, on 0.88 nm², which makes 1.14 of the added species per nm².", "definition": "A binding energy is the energy that takes one electron out of that atom's core shell, with the other electrons relaxed and the nuclei held, as in the main line of an X-ray photoelectron spectrum (XPS). It counts from the Fermi level. For a shift from a gas, the clean face's work function is added. A shift is this line less the other, so that a positive one is a higher binding energy. Its initial-state part is the change in the depth of the shell's Kohn–Sham level without a hole, and its final-state part is the rest, which is negative where the hole is better screened. Satellites, multiplets and vibrations are left out.", "method": "Plane-wave PAW DFT in VASP 6.6.1, in r²SCAN, RPBE and PBEsol, all on that one structure, with a cutoff of 450 eV, real-space projectors, Gaussian smearing of 0.15 eV, a shifted 4×4 mesh, and the Coulomb kernel cut off across the vacuum. The PAW files are Cu, Si_GW, H, C and N_GW. Each energy is the difference of two self-consistent total energies, with and without the hole (ΔSCF). The hole is spherical and has no spin, and the rest of the core is frozen. The runs have no spin. The electron goes to the Fermi level. Our own classical correction, for a charge and its mirror image with the calculated dipole, takes out the repulsion of the hole's periodic images. Charges are Bader's, from critic2, and count the hole's own. They're only a rough guide to a shift, since a hole makes its atom's basin swell, and the border between two atoms of one element moves easily. So a species' gain of Bader electrons overstates what the hole draws from the slab, most of all where its atom is bonded to the surface. A bond here is a distance within about 0.4 Å of the sum of two covalent radii.", "scale": "The calculation gives only differences, so each functional is made to match one measured line of each element, which no shift depends on: Si 2p3/2 at 107.1 eV in SiH4 gas (our estimate from the 107.3 eV that Ozaki et al., 2016 give for Si 2p, which we take for the doublet's centre); N 1s at 405.52 eV in NH3 gas (as given by Jana and Herbert, 2023); C 1s at 290.84 eV in CH4 gas (as given by Wang and Chong, 2025); Cu 2p3/2 at 932.7 eV from the Fermi level in copper (as given by the X-Ray Data Booklet).", "known_errors": "Our lab check was on faces of metals, clean and with atoms or small molecules. r²SCAN missed 19 measured shifts of the substrate's own top atoms by 0.07 eV on average, or 20% of their mean size (RPBE by 0.06 eV and PBEsol by 0.06 eV), and by 0.1 at most, and had the right sign in 15 of the 15 of 0.2 eV or more. It missed 34 binding energies by 0.20 eV on average, or 0.05% (RPBE by 0.26 eV and PBEsol by 0.27 eV), and by 0.7 at most. In a change of those from one species or surface to another it missed by 0.29 eV, or 23% of the changes' mean size. That met our own marks. It had no case like this one, with such a species on this sort of substrate, so these values' errors may be larger. On the molecules by which we chose the PAW files, r²SCAN's shifts differed on average from those of all-electron PySCF, whose whole core relaxes, by 0.18 eV for Si (7%; 6 molecules; 0.11 eV in the final-state part alone), 0.04 eV for N (1%; 8 molecules; 0.02 eV in the final-state part alone), 0.05 eV for C (1%; 10 molecules; 0.03 eV in the final-state part alone) and 0.09 eV for Cu (16%; 3 molecules; 0.10 eV in the final-state part alone). In tests on Al, Cu or Ru, a line moved by 0.02 eV on average and 0.07 at most with the holes twice as far apart, at the same coverage (6 holes, in PBEsol); by 0.01 eV on average and 0.02 at most with a finer k-mesh (6 holes, in PBEsol); by 0.04 eV on average and 0.14 at most with a cutoff of 600 eV and exact projectors (6 holes, in r²SCAN). At the top of a tall species the holes' distance moved one by 0.11 eV. No thicker slab of a metal was tested. No shift of a surface species from a free molecule was checked against measurements, and such a one also has the error of the face's vacuum level. The lines are for this coverage, and include the field of the species in the other cells. In three PBEsol tests outside metals, a quarter of the coverage moved a line by 0.14 to 0.37 eV, or 14 to 27% of the species' change to the vacuum level. A line also depends on its structure: bonds 0.02 Å shorter moved one molecule's Hf 4f by 0.22 eV.", "substrate": {"about": "Its own lines are of a hole in a supercell of 64 atoms of the bulk crystal, at the slab's calculated lattice. The scales' crystals have lattices of their own, so even a pure metal's line can differ a little from the one that sets its scale.", "binding_energy_eV": {"Cu 2p3/2": {"r²SCAN": 932.8, "RPBE": 932.81, "PBEsol": 932.81}}, "clean_face's_work_function_eV": {"r²SCAN": 4.85, "RPBE": 4.61, "PBEsol": 4.92}, "work_function_with_the_species_in_r²SCAN_eV": 3.52}, "lines": [{"line": "Si 2p3/2", "atom": "Si1", "which_is": "Si in SiH(NMe2)3, bonded to H and 3 N", "atoms_like_it_with_itself": 1, "bond_lengths_ang": {"H": [1.57], "N": [1.7, 1.7, 1.7]}, "height_over_the_clean_face's_outermost_heavy_atom_ang": 3.3, "binding_energy_eV": {"r²SCAN": 101.18, "RPBE": 101.15, "PBEsol": 101.03}, "shifts": [{"from": "free SiH(NMe2)3's Si bonded to H and 3 N", "eV": {"r²SCAN": -0.13, "RPBE": -0.31, "PBEsol": -0.13}, "initial-state_part_in_r²SCAN_eV": 1.88, "final-state_part_in_r²SCAN_eV": -2.01}], "in_r²SCAN": {"bader_charge_without_and_with_the_hole_e": [2.96, 2.57], "species'_gain_of_bader_electrons_with_the_hole": 0.48, "correction_for_the_hole's_images_already_included_eV": -0.08}}, {"line": "N 1s", "atom": "N2", "which_is": "N in SiH(NMe2)3, bonded to 2 C and Si", "atoms_like_it_with_itself": 3, "bond_lengths_ang": {"C": [1.45, 1.45], "Si": [1.7]}, "height_over_the_clean_face's_outermost_heavy_atom_ang": 3.8, "doubt": "With a hole in every cell the work function is under 2 eV, so the species probably draws too many electrons. In one such test, putting the holes twice as far apart cut those by 30%, and the line by 0.11 eV.", "binding_energy_eV": {"r²SCAN": 398.89, "RPBE": 398.92, "PBEsol": 398.95}, "shifts": [{"from": "free SiH(NMe2)3's N bonded to 2 C and Si", "eV": {"r²SCAN": -0.01, "RPBE": -0.17, "PBEsol": -0.04}, "initial-state_part_in_r²SCAN_eV": 1.7, "final-state_part_in_r²SCAN_eV": -1.71}], "in_r²SCAN": {"bader_charge_without_and_with_the_hole_e": [-1.57, -1.34], "species'_gain_of_bader_electrons_with_the_hole": 0.42, "correction_for_the_hole's_images_already_included_eV": -0.14}}, {"line": "C 1s", "atom": "C3", "which_is": "C in SiH(NMe2)3, bonded to 3 H and N", "atoms_like_it_with_itself": 6, "bond_lengths_ang": {"H": [1.09, 1.1, 1.11], "N": [1.45]}, "height_over_the_clean_face's_outermost_heavy_atom_ang": 3.2, "binding_energy_eV": {"r²SCAN": 285.6, "RPBE": 285.61, "PBEsol": 285.49}, "shifts": [{"from": "free SiH(NMe2)3's C bonded to 3 H and N", "eV": {"r²SCAN": -0.68, "RPBE": -0.84, "PBEsol": -0.7}, "initial-state_part_in_r²SCAN_eV": 1.36, "final-state_part_in_r²SCAN_eV": -2.04}], "in_r²SCAN": {"bader_charge_without_and_with_the_hole_e": [0.41, -0.77], "species'_gain_of_bader_electrons_with_the_hole": 0.41, "correction_for_the_hole's_images_already_included_eV": -0.08}}, {"line": "Cu 2p3/2", "atom": "Cu4", "which_is": "surface Cu bonded to H and 9 Cu", "atoms_like_it_with_itself": 1, "bond_lengths_ang": {"H": [1.7], "Cu": "2.53 to 2.55"}, "height_over_the_clean_face's_outermost_heavy_atom_ang": 0.1, "binding_energy_eV": {"r²SCAN": 932.78, "RPBE": 932.78, "PBEsol": 932.79}, "shifts": [{"from": "the substrate's own line", "eV": {"r²SCAN": -0.02, "RPBE": -0.03, "PBEsol": -0.02}, "initial-state_part_in_r²SCAN_eV": -0.02, "final-state_part_in_r²SCAN_eV": 0.0}], "in_r²SCAN": {"bader_charge_without_and_with_the_hole_e": [0.04, 0.55], "correction_for_the_hole's_images_already_included_eV": 0.0}}], "agreement_of_the_functionals": {"shifts_whose_sign_they_agree_on": 2, "shifts_whose_sign_they_disagree_on": 0, "other_shifts_within_0.1_eV_of_zero_in_one_or_more": 2, "their_mean_span": "0.13 eV, or 60% of the shifts' mean size"}, "clean_face's_top_atoms'_binding_energies_in_r²SCAN_eV": ["Cu bonded to 9 Cu, 0.0 Å deep: 932.48", "Cu bonded to 12 Cu, 2.0 Å deep: 932.77"], "structure": {"about": "In Å, with z along the outward normal. The atoms with lines are numbered, and the rest of the species and the slab's nearest atoms follow.", "cell_ang": [[10.07, 0.0, 0.0], [-5.035, 8.721, 0.0], [0.0, 0.0, 22.0]], "atoms": ["Si1 0.00 0.00 0.00", "N2 -0.40 1.59 0.46", "C3 -1.18 -2.45 -0.12", "Cu4 -0.16 -0.05 -3.26", "H 0.01 -0.01 -1.57", "C 2.72 0.19 -0.13", "N 1.57 -0.45 0.49", "C 1.90 -1.70 1.13", "H 3.47 0.46 0.62", "H 2.43 1.11 -0.65", "H 3.20 -0.47 -0.87", "H 1.02 -2.12 1.61", "H 2.67 -1.54 1.90", "H 2.30 -2.43 0.41", "N -1.17 -1.13 0.49", "C -2.44 -0.79 1.10", "H -0.22 -2.67 -0.60", "H -1.96 -2.54 -0.89", "H -1.36 -3.23 0.63", "H -3.26 -0.77 0.37", "H -2.38 0.19 1.58", "H -2.70 -1.53 1.87", "C -1.55 2.24 -0.14", "C 0.54 2.53 1.03", "H -2.21 1.50 -0.61", "H -1.24 2.96 -0.92", "H -2.13 2.79 0.61", "H 0.05 3.15 1.79", "H 1.37 2.00 1.51", "H 0.95 3.21 0.27", "Cu 1.10 -2.25 -3.35", "Cu 2.37 -0.06 -3.36", "Cu 1.10 2.14 -3.36", "Cu -1.44 -2.24 -3.35", "Cu -1.41 0.66 -5.35", "Cu -1.43 2.14 -3.35", "Cu -2.70 -0.06 -3.35", "Cu -0.16 -1.50 -5.35", "Cu 1.09 0.66 -5.36", "Cu -5.20 -4.41 -3.34", "Cu -5.19 -0.05 -3.34", "Cu -6.46 -2.24 -3.34", "Cu 2.35 -4.41 -3.34", "Cu -6.46 2.13 -3.35", "Cu 2.35 4.30 -3.34", "Cu -3.95 -2.24 -3.33", "Cu -5.20 4.30 -3.35", "Cu -3.95 2.13 -3.35", "Cu -0.16 2.85 -5.37", "Cu -2.68 -1.51 -5.37"]}, "run_times": ["the ground state of a slab in VASP, in PBEsol and then RPBE and then r²SCAN (93 atoms): 3,168 s on 16 vCPUs (AMD EPYC).", "a core hole of a slab in VASP, in PBEsol and then RPBE and then r²SCAN, 4 runs (93 atoms): 2,060 to 3,103 s each on 16 vCPUs (AMD EPYC)."]}